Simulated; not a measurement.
{"formula": "SrPd4GaSn2", "space_group": "R-3m", "property": "electric field gradients and quadrupole couplings", "method": {"name": "r²SCAN", "program": "our DFT code", "known_error": "In our tests on 74 crystals, 83 quadrupole couplings of various elements lay typically 10% from the measured ones, and within 25% four times in five, though small ones can be far off."}, "notes": ["The gradients are for atoms at rest. Vzz is the tensor's principal value of largest size. A coupling is the size of eQVzz/h, for the isotope's tabulated quadrupole moment Q (Stone, IAEA, INDC(NDS)-0833, 2021). A site's number counts its element's sites in the structure's order.", "Spin–orbit coupling is left out, which can move the gradients at and beside Sn. In our tests it moved some heavy elements' by next to nothing, and Bi's in Bi₂Se₃ by over half."], "caution": "Some of these results are doubtful; see the notes after them.", "values": {"sites": {"Sr": {"Vzz_1e21_V_per_m2": -1.48, "asymmetry": 0.0, "isotope": "87Sr", "quadrupole_coupling_size_MHz": 10.9, "highest_NQR_line_MHz": 1.82}, "Pd1": {"Vzz_1e21_V_per_m2": 1.12, "asymmetry": 0.0, "isotope": "105Pd", "quadrupole_coupling_size_MHz": 17.9, "highest_NQR_line_MHz": 5.37}, "Pd2": {"Vzz_1e21_V_per_m2": 2.57, "asymmetry": 0.0, "isotope": "105Pd", "quadrupole_coupling_size_MHz": 41.1, "highest_NQR_line_MHz": 12.3}, "Ga": {"Vzz_1e21_V_per_m2": -2.42, "asymmetry": 0.0, "Vzz_axis": "along c (towards a neighbouring Pd)", "isotope": "69Ga", "quadrupole_coupling_size_MHz": 9.99, "highest_NQR_line_MHz": 4.99}, "Sn": {"Vzz_1e21_V_per_m2": 9.38, "asymmetry": 0.0}}}, "structure": {"cell": {"a": 4.495, "c": 27.783}, "sites": [["Sr", "3a", 0, 0, 0], ["Pd", "6c", 0, 0, 0.1416], ["Pd", "6c", 0, 0, 0.4116], ["Ga", "3b", 0, 0, 0.5], ["Sn", "6c", 0, 0, 0.2442]], "relaxed_in": "r²SCAN", "starting_structure": "a calculated one from the Alexandria database"}, "ground_state": {"method": "r²SCAN", "program": "our DFT code", "energy_above_hull_meV_per_atom": 86, "magnetic_order": "none"}, "notes_on_the_results": {"notes": ["By Löwdin's projections, Ga's p orbital along the axis of Vzz holds 0.71 electrons, and the two across it 0.74 each on average. These counts move charge from anions to cations, so they compare only between sites with like neighbours, and to about 0.03 electron. In our tests an imbalance of under 0.2 electron followed the gradient poorly.", "The gradient at Pd1 and Pd2 is what is left of large parts that cancel. In our repeats of gradients over 0.3 × 10²¹ V/m² that passed our other checks, our DFT code's and VASP's sizes differed by over a quarter at 3 of 36 sites of Pd and 12 of 55 of Pt.", "At Sr, Pd1, Pd2 and Sn, a coarser mesh of k-points may change the gradient by up to a quarter, or by 0.04 × 10²¹ V/m² where it is small."]}, "run_times": {"this_property": ["Our DFT code, r²SCAN single point with electric field gradients, 2 runs (8 atoms): 14 s (1,372 k-points) and 18 s (2,700 k-points) on 16 vCPUs.", "Our DFT code, r²SCAN single point (8 atoms, 722 k-points): 32 s on 4 vCPUs (AMD EPYC).", "Together these used 11 vCPU-minutes."]}}